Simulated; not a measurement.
{"formula": "PbWO4", "space_group": "P2_1/c", "property": "lattice thermal conductivity", "of": {"temperature_K": 300}, "method": {"name": "the phonons' Boltzmann equation with three-phonon, four-phonon and isotope scattering, and wave-like tunnelling between branches, on forces from r²SCAN", "program": "The DFT code, phono3py 4.13 and FourPhonon 1.3, with our own scripts for the force constants", "known_error": "In our test of r²SCAN near 300 K on 44 crystals that are bonded in three dimensions, it lay typically 13% above single crystals' measured values and 50% above polycrystals', and one in ten was off by a factor of 2."}, "notes": ["The conductivity is a mean over directions, for the perfect lattice as it is at 0 K, whether or not that survives to this temperature.", "The force constants were fitted to the forces in 70 randomly displaced supercells, with Born charges found by perturbation theory with r²SCAN.", "The strongest bonds set the cubic forces' share, which says little of a loosely held atom.", "The carriers' medians are weighted by the heat that each mode carries, and that of the free path needn't be the product of the other two. These medians follow whichever modes still carry the heat, so more scattering can raise them.", "Branches are counted from the lowest at each wavevector.", "The phonons' mesh has 243 wavevectors, and a listed mode's share of the heat is that of all its equivalent wavevectors together. The modes nearest Γ also stand for the longer waves that the mesh misses, so their shares, and those of the lowest frequencies, depend on the mesh.", "Tunnelling between branches is in the conductivity, and is left out of the shares of the heat and of the medians.", "Wavevectors q are in the reciprocal axes of the conventional cell.", "The vibrations are calculated without spin–orbit coupling, which can shift them with such heavy atoms.", "The remaining notes are on the crystal's structure and ground state.", "In a wide-gap oxide of Ti, V, Nb, Ta, Mo or W, the gap in r²SCAN is typically 0 to 15% below the measured edge of absorption, by our tests.", "With spin–orbit coupling a gap in r²SCAN is usually too narrow, so it needn't be nearer the real one than the gap without."], "caution": "Some of these results are doubtful; see the notes after them.", "values": {"conductivity_W_per_m_K": 1.3, "conductivity_by_axis_W_per_m_K": {"a": 1.2, "b": 1.7, "c": 0.96}, "principal_conductivities_W_per_m_K": [0.94, 1.2, 1.7], "isotopically_pure_conductivity_W_per_m_K": 1.3, "conductivity_in_100_nm_grains_W_per_m_K": 1.1, "conductivity_by_axis_within_one_100_nm_grain_W_per_m_K": {"a": 1.1, "b": 1.5, "c": 0.83}, "frequency_below_which_heat_is_carried_in_100_nm_grains_cm-1": {"50%": 42, "90%": 380}, "percent_of_heat_by_the_lowest_three_branches_in_100_nm_grains": 48, "lattice_thermal_diffusivity_mm2_per_s": 0.6, "isochoric_heat_capacity_MJ_per_m3_K": 2.12, "heat_carriers": {"median_free_path_nm": 8.8, "median_speed_km_per_s": 1.5, "median_lifetime_ps": 6.7, "percent_of_heat_capacity_that_carries_half_the_heat": 1.8}, "frequency_below_which_heat_is_carried_cm-1": {"50%": 37, "90%": 344}, "percent_of_heat_by_frequency_cm-1": {"0 to 100": 77, "100 to 200": 7, "200 to 300": 4, "300 to 400": 4, "400 to 500": 3, "500 to 600": 0, "over 600": 5}, "percent_of_heat_by_branch": {"1": 22, "2": 19, "3": 13, "4": 5, "5": 5, "6": 3, "7 to 72": 33}, "modes_that_carry_the_most_heat": [{"branch": 3, "at": "q = (0, 1/9, 0)", "equivalent_wavevectors": 2, "frequency_cm-1": 25, "speed_km_per_s": 2.9, "lifetime_ps": 21, "percent_of_heat": 3.1}, {"branch": 3, "at": "q = (1/9, 0, −1/3)", "equivalent_wavevectors": 2, "frequency_cm-1": 26, "speed_km_per_s": 2.8, "lifetime_ps": 18, "percent_of_heat": 2.7}, {"branch": 2, "at": "q = (1/9, 1/9, 0)", "equivalent_wavevectors": 4, "frequency_cm-1": 17, "speed_km_per_s": 1.6, "lifetime_ps": 32, "percent_of_heat": 2.4}, {"branch": 1, "at": "q = (0, 1/9, 0)", "equivalent_wavevectors": 2, "frequency_cm-1": 14, "speed_km_per_s": 1.8, "lifetime_ps": 41, "percent_of_heat": 2.4}, {"branch": 2, "at": "q = (0, 0, 1/3)", "equivalent_wavevectors": 2, "frequency_cm-1": 16, "speed_km_per_s": 1.6, "lifetime_ps": 34, "percent_of_heat": 1.8}, {"branch": 1, "at": "q = (1/9, 0, 0)", "equivalent_wavevectors": 2, "frequency_cm-1": 8, "speed_km_per_s": 1.9, "lifetime_ps": 32, "percent_of_heat": 1.7}, {"branch": 1, "at": "q = (1/9, 1/9, 0)", "equivalent_wavevectors": 4, "frequency_cm-1": 15, "speed_km_per_s": 1.6, "lifetime_ps": 23, "percent_of_heat": 1.6}, {"branch": 1, "at": "q = (1/9, 1/9, −1/3)", "equivalent_wavevectors": 4, "frequency_cm-1": 19, "speed_km_per_s": 1.6, "lifetime_ps": 20, "percent_of_heat": 1.6}], "heat_capacity_weighted_anharmonic_linewidth_percent_of_frequency": 3.5, "cubic_forces_at_classical_thermal_displacements_percent_of_harmonic": 14, "four_phonon_percent_of_heat_carrying_phonons_scattering": 13, "tunnelling_percent_of_conductivity": 22}, "structure": {"cell": {"a": 5.628, "b": 4.973, "c": 13.663, "beta": 107.93}, "sites": [["Pb", "4e", 0.1742, 0.1951, 0.1507], ["W", "4e", 0.3835, 0.2486, 0.4229], ["O", "4e", 0.0889, 0.1135, 0.353], ["O", "4e", 0.2722, 0.5416, 0.4829], ["O", "4e", 0.396, 0.0566, 0.5621], ["O", "4e", 0.4556, 0.1083, 0.814]], "relaxed_in": "r²SCAN", "starting_structure": "a measured one from the Crystallography Open Database"}, "ground_state": {"method": "r²SCAN", "program": "dft", "energy_above_hull_meV_per_atom": 0, "magnetic_order": "none"}, "notes_on_the_results": {"notes": ["The direction of the lowest principal value lies 1° from the normal to a and b.", "The conductivity would be 12% higher without four-phonon scattering, and unchanged in the relaxation-time approximation.", "Our own correction for the longest sound waves, which phono3py's mesh samples poorly, gives 10% of the conductivity.", "The grains' walls are taken to scatter every phonon. The conductivity in grains includes 0.28 W/(m K) of tunnelling, which was calculated again with the walls' scattering added to the modes' widths. The values by axis within one grain include tunnelling.", "Tunnelling isn't calculated again for the mean values without four-phonon scattering and with one isotope of each element, but is held at 0.27 W/(m K).", "By the fitted force constants, the lowest optical mode at Γ is 31 cm⁻¹, moving the atoms mostly along a, with 44% of its kinetic energy on W, 43% on Pb and 13% on O; and the lowest mode of the waves that double the cell, at q = (0, 0, 1/2), is 17 cm⁻¹, moving the atoms mostly along a, with 47% of its kinetic energy on Pb, 39% on W and 14% on O. Under 40 cm⁻¹ the fit can be off by tens of cm⁻¹, and can hide a weak instability. A mode can be low because its atoms are heavy, so these shares needn't show which atom is held most loosely.", "A separate calculation of its harmonic spectrum, by frozen waves, found no imaginary mode at its own wavevectors."]}, "run_times": {"this_property": ["Drawing of randomly displaced supercells: 3 s on 4 vCPUs (AMD EPYC).", "r²SCAN single point, 70 runs: from 10 s (72 atoms, 4 k-points) to 33 s (120 atoms, 6 k-points) on 16 vCPUs (AMD EPYC), summing to 19 min.", "r²SCAN single point, 4 runs (72 atoms, 3 k-points): 27 to 29 s each on 4 vCPUs (AMD EPYC), summing to 1.9 min.", "r²SCAN DFPT permittivity and Born charges with their ground state (24 atoms, 24 k-points, further k-points of its own for the field's response): 55 s on 4 vCPUs (Intel Xeon 6975P-C).", "phono3py and FourPhonon, phonon Boltzmann transport with three-phonon scattering and randomly sampled four-phonon processes, after a fit of force constants to given forces (24 atoms, 243 three-phonon q-points): 7.0 min on 16 vCPUs (AMD EPYC).", "Together these used 7.0 vCPU-hours."]}}